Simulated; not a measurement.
{"formula": "Tl3VSb3Se8", "space_group": "R-3m", "property": "orbital make-up of the electronic states", "method": {"name": "r²SCAN+rVV10, with Löwdin's projections of the states", "program": "our DFT code", "known_error": "In our tests on 61 crystals, our DFT code and VASP agreed within 0.05 eV on a centre and 1 point on a share nine times in ten, but another choice of orbitals often changes a share by 10 to 60% of itself, and typically moves a centre by 0.1 eV, or by 0.3 for an early metal's d and 0.7 for a metal's p."}, "notes": ["Our DFT code projects the states on free atoms' orbitals, made orthogonal by Löwdin's method, and our own script averages over energy, so counts and shares are approximate.", "A shell's centre is the mean energy of the middle 80% of its filled states, over all its element's atoms, and its marks are the means around their 10% and 90% points. Its count includes its share of the bonds, so a formally empty shell has one too.", "Energies are from the Fermi level, and states are counted down to −17 eV. A shell may have gaps between its marks, so its centre is a mean and needn't be a level. Weight in a distant band can pull a mark far out, and the centre too.", "Densities of states are of both spins, and are converged to about 5%, except beside narrow peaks and in dips. Those at the Fermi level are averaged over about 0.1 eV, so beside a steep edge they take in its tail.", "The rest of the states lies in shells that aren't named, such as most elements' outer s, or in no orbital, as between the atoms. Most metals' empty p shells aren't projected on, so their neighbours' counts and shares take in part of that weight.", "These states are calculated without spin–orbit coupling, which would split Sb 5p, Se 4p and Tl 6p.", "The remaining notes are on the crystal's structure and ground state.", "Without a U, r²SCAN+rVV10 can turn an insulating sulfide or selenide with moments into a metal, as r²SCAN did GaV₄S₈ in our tests, though most such metals had no gap in HSE06 either.", "r²SCAN+rVV10 can give a metal moments that are too large, or that the real one lacks, and can choose the wrong order."], "structure": {"cell": {"a": 8.029, "c": 22.662}, "sites": [["Tl", "9d", 0.5, 0, 0.5], ["V", "3a", 0, 0, 0], ["Sb", "9e", 0.5, 0, 0], ["Se", "6c", 0, 0, 0.2611], ["Se", "18h", 0.1543, 0.8457, 0.0655]], "relaxed_in": "r²SCAN+rVV10", "starting_structure": "a calculated one from the Alexandria database"}, "values": {"filled_shells": {"Tl 6s": {"electrons_per_atom": 1.8, "centre_eV": -5.15, "lower_mark_eV": -6.7, "upper_mark_eV": -1.3}, "Tl 6p": {"electrons_per_atom": 1.0, "centre_eV": null, "lower_mark_eV": null, "upper_mark_eV": -1.3}, "V 3d": {"electrons_per_atom": 3.7, "centre_eV": -1.74, "lower_mark_eV": -4.1, "upper_mark_eV": -0.5}, "Sb 5s": {"electrons_per_atom": 1.9, "centre_eV": -8.73, "lower_mark_eV": -13.1, "upper_mark_eV": -1.2}, "Sb 5p": {"electrons_per_atom": 2.4, "centre_eV": null, "lower_mark_eV": null, "upper_mark_eV": -2.3}, "Se 4p": {"electrons_per_atom": 4.5, "centre_eV": -2.96, "lower_mark_eV": -6.0, "upper_mark_eV": -1.1}}, "states_at_the_fermi_level_per_eV_per_atom": 0.21, "mean_states_per_eV_per_atom_in_ranges_from_the_fermi_level": {"−1.5 to 0 eV": 0.44, "−0.3 to 0 eV": 0.25, "0 to 0.3 eV": 0.4, "0 to 1.5 eV": 0.19}, "shares_at_the_fermi_level_percent": {"Se 4p": 46, "V 3d": 30, "Sb 5s": 10, "Tl 6p": 5, "Sb 5p": 3, "Tl 6s": 3, "the rest": 2}, "states_at_the_fermi_level_per_eV_per_atom_of_its_element": {"Tl 6s": 0.029, "Tl 6p": 0.055, "V 3d": 0.97, "Sb 5s": 0.11, "Sb 5p": 0.035, "Se 4p": 0.19}}, "ground_state": {"method": "r²SCAN+rVV10", "program": "our DFT code", "energy_above_hull_meV_per_atom": 28, "magnetic_order": "antiferromagnetic"}, "notes_on_the_results": {"notes": ["Part of Tl 6p lies far down, among the s bands, which pull its lower mark down to −13.7 eV, and can pull its centre too, which comes out at −5.26 eV, so neither is given as a value.", "Part of Sb 5p lies far down, among the s bands, which pull its lower mark down to −11.9 eV, and can pull its centre too, which comes out at −4.78 eV, so neither is given as a value.", "Within 1.5 eV of the Fermi level the density of states, per eV and atom and averaged over about 0.1 eV, is highest (0.68) at the lower end of that range. Within 1.5 eV of the Fermi level it is lowest (0.020) at +0.55 eV."]}, "run_times": {"this_property": ["Our DFT code, r²SCAN+rVV10 single point with density of states (30 atoms, 5×5×5 k-mesh, 10×10×10 k-mesh for the density of states, spin-polarised): 18 min on 16 vCPUs (Intel Xeon)."]}}